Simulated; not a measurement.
{"formula": "In2Se5", "space_group": "Cc", "property": "band gap's change with temperature", "method": {"name": "the non-adiabatic theory of Allen, Heine and Cardona, with r²SCAN's electrons and harmonic phonons from displaced atoms in a supercell", "program": "VASP 6.6.1, with our DFT code for the Born charges and the electronic permittivity; UPET 0.3.1 for the learned potentials; phonopy 4.13.0 to test the phonons; and our own scripts for the force constants, the longest polar waves and Fröhlich's estimate", "known_error": "In our tests on tetrahedral group IV, III–V and II–VI semiconductors, 12 slopes near 300 K were typically 12% off measurement, mostly too gentle, and 15 zero-point shifts 40% off (most against the values in Miglio et al., arXiv:2011.12765), mostly too large in size, but other crystals may err far more: in LiH the method missed nearly all of the gap's measured fall from 0 to 300 K."}, "notes": ["Each shift, and each change of the cell, is from the static crystal, whose atoms are at rest. A band edge's shift is positive upward in energy. The edges' wave vectors are the ground state's, and a real or warm crystal may order its valleys otherwise. Excitons, spin–orbit coupling and the phonons' anharmonicity are left out.", "Any expansion would have been doubtful here, as the learned potential that gives it has no dispersion, which layers, chains and molecules need.", "The phonons were calculated in one supercell, of 84 atoms and with one wave vector for its electrons, and interpolated to a mesh of 18×18×6, with a correction for longer polar waves.", "A broadening of the levels by 20 meV leaves the polar phonons' part of the slope unsure by about 20%, and usually too steep.", "The interpolation has the atoms' dipoles but not their quadrupoles, which overstates the piezoelectric coupling to sound, and can steepen the gap's fall by a few hundredths of a meV/K.", "The vibrations are calculated without rVV10, in the cell that was relaxed with it.", "In our tests on layered HfS₂ and MoSe₂, the gap's fall from 0 to 300 K at a fixed lattice was a fifth and a half of the measured one (PMC9502516 and PMC8978178), and the expansion made both misses larger.", "Fröhlich's binding, αħω, is what the field of the polar phonons alone would give a carrier at its band edge, and is only for comparison. Its mass is the square of the mean of √m over directions and over the edge's bands, a polar phonon's energy from the edge.", "A band edge's k is in the reciprocal vectors of the cell that is given.", "The remaining notes are on the crystal's structure and ground state.", "The gap in r²SCAN+rVV10 is typically 20 to 30% too narrow, by our tests."], "caution": "Some of these results are doubtful; see the notes after them.", "values": {"slope_at_300_K_meV_per_K": null, "zero_point_shift_meV": null, "shift_at_300_K_meV": null, "change_from_0_to_300_K_meV": null, "band_gap_at_300_K_in_r²SCAN+rVV10_eV": null, "by_vibrations_at_a_fixed_lattice": {"slope_at_300_K_meV_per_K": -0.64, "zero_point_shift_meV": -79, "shift_at_300_K_meV": -231}, "valence_edge_at_a_fixed_lattice": {"at": "the zone-boundary point k = (0, 1, 0)", "slope_at_300_K_meV_per_K": 0.26, "zero_point_shift_meV": 42, "shift_at_300_K_meV": 103}, "conduction_edge_at_a_fixed_lattice": {"at": "Γ", "slope_at_300_K_meV_per_K": -0.38, "zero_point_shift_meV": -37, "shift_at_300_K_meV": -129}, "frohlich_coupling": {"hole": 2.4, "electron": 0.92}, "frohlich_binding_meV": {"hole": 36, "electron": 14}, "frohlich_mass_m_e": {"hole": 2.0, "electron": 0.33}, "mean_electronic_permittivity": 7.7, "mean_static_permittivity": 12.8, "mean_polar_phonon_meV": 16, "mean_phonon_meV": 16, "rms_displacement_along_one_axis_pm": {"Se": {"0 K": 4.9, "300 K": 14.1}, "In": {"0 K": 4.6, "300 K": 14.9}}}, "structure": {"cell": {"a": 4.091, "b": 15.516, "c": 12.247, "beta": 93.76}, "sites": [["In", "4a", 0, -0.0025, 0], ["In", "4a", 0.0418, 0.3797, 0.1914], ["Se", "4a", 0.0438, 0.0156, 0.7234], ["Se", "4a", 0.0786, 0.311, 0.6002], ["Se", "4a", 0.405, 0.3442, 0.4496], ["Se", "4a", 0.4629, 0.2765, 0.7476], ["Se", "4a", 0.4907, 0.1058, 0.4704]], "relaxed_in": "r²SCAN+rVV10", "starting_structure": "a guess, made by putting other elements into another crystal's structure, and relaxing or resizing it with learned potentials"}, "ground_state": {"method": "r²SCAN+rVV10", "program": "our DFT code", "energy_above_hull_meV_per_atom": 19, "band_gap_eV": 1.41, "magnetic_order": "none"}, "notes_on_the_results": {"notes": ["The thermal expansion is left out, since in the learned potential PET-OMAD, which relaxes the structure in place of DFT, some modes change so steeply with strain that the approximation fails by 300 K, as it does near a soft mode or in a very anharmonic crystal.", "Taken at face value it gives a mean linear coefficient of 77.1 × 10⁻⁶/K.", "Without the expansion there are no totals, and the values at a fixed lattice aren't those of a real crystal.", "Halving that mesh moves the shifts at 0 and 300 K by 14 and 3 meV, and the slope by 0.07 meV/K.", "The valence edge's shift was taken 0.04 Å⁻¹ from it, at the nearest point that the sums' meshes hold, which makes it less sure.", "A few long sound waves come out imaginary or next to zero from the interpolation, and the imaginary ones are left out.", "In VASP's runs for the vibrations, the gap between the wave vectors of the ground state's edges is 1.43 eV before any shift.", "The modes that slide and bend the layers are therefore rough, and so is the slope, which they feed.", "The remaining notes are on the crystal's structure and ground state.", "An estimate puts this formula's other structure higher. It rests on a stored DFT result in our DFT code's r²SCAN, shifted by a fit to the scale of our DFT code's r²SCAN+rVV10. Only the shift depends on a structure that a learned potential relaxed."]}, "run_times": {"this_property": ["Our DFT code, r²SCAN single point (14 atoms, 45 k-points): 22 s on 4 vCPUs (AMD EPYC).", "Our DFT code, r²SCAN DFPT permittivity and Born charges with their ground state (14 atoms, 45 k-points, further k-points of its own for the field's response): 1.7 min on 16 vCPUs (AMD EPYC).", "The learned potential PET-OMAD, relaxation, and quasi-harmonic phonons in supercells (14-atom unit cell): 2.7 min on 4 vCPUs (AMD EPYC).", "Our DFT code, r²SCAN+rVV10 single point with band energies, 3 runs (14 atoms, 24 k-points): from 24 s (bands at 5 k-points) to 27 s (bands at 10 k-points) on 4 vCPUs (AMD EPYC), summing to 75 s."]}}